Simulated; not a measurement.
{"step": "cyclo[C(CCH)CHCH(O)CHCHCH]* + O* → cyclo[C(CC)CHCH(O)CHCHCH]* + OH*", "face": "Mo(111)", "about": "Part of a network of reactions for the thermal atomic layer deposition of Mo on itself. The slab was cut from the crystal at rev-vdW-DF2's lattice (a = 3.149 Å), and is 9.7 Å thick, with its lowest 50% of atoms held. In rev-vdW-DF2 its surface energy is 8% above that of the lowest face that was tried, (110). In rev-vdW-DF2's tests of this slab with Cl, CO and an adatom, a finer k-mesh than the energies' moved an energy of adsorption by up to 0.03 eV (1.5%), a wider cell (where the site was the same) by 0.010 eV (0.6%), and more held layers by 0.06 eV (3.7%), where the percentages are of those energies' mean size.", "method": "Plane-wave PAW DFT in our DFT code. rev-vdW-DF2 made the structures and vibrations, from starts that learned potentials proposed, and r²SCAN+rVV10, optB88-vdW and RPBE are single points on those structures. optB88-vdW is close kin to rev-vdW-DF2, so their agreement shows little, and RPBE has no dispersion, so it binds large fragments too weakly. A star marks what is adsorbed. Each fragment is alone in its cell on a clean face, where a film that grows is crowded and rough. Energies are electronic, with no zero-point energy unless they say so. The slab is Mo108, with its lowest 54 atoms held, in a cell of 1.55 nm² by 25 Å, with a dipole correction. Its k-mesh is 2×2 shifted for structures and 2×2 shifted for energies, which are extrapolated from a Gaussian smearing of 0.2 eV. Each energy had a search for lower electronic states. rev-vdW-DF2's also tested for a magnet, and the other methods have spin only where it found one. Wavenumbers are with the slab held still, so by the reduced mass the stretch of a bond to one of its atoms is too low, by up to about half where that atom is much the lighter. Reactants and products are each at their lowest found, and apart, from runs that aren't among those timed here. Atoms count as bonded within 1.22 times the sum of their covalent radii plus 0.1 Å, and hollows of different stacking aren't told apart.", "search": "The learned potential PET-MAD began 18 scans and 40 guesses with the bonds half made, and refined the lowest, which it also tried at 24 other places. Another learned potential climbed from 32 copies of the lowest tops. DFT tried 4 of the lowest paths, and a lower one may exist. Moves between sites and conformers are taken to be faster than the step. One calculator jumped between all these structures, which is the likely cause of any warning on its trajectory's energy.", "known_errors": ["Against 15 barriers of small molecules on Ru, Rh, Ir and NiAl, derived from measurements (three are those of functionals that match molecular beams, one of them RPBE), the mean absolute error was 0.41 eV (46% of the mean size) in rev-vdW-DF2, 0.50 (55%) in r²SCAN+rVV10, 0.35 (39%) in optB88-vdW and 0.16 (18%) in RPBE. On average rev-vdW-DF2 put the 7 from the gas 0.56 eV (77%) too low, the 5 splittings on the surface 0.29 eV (31%) too low and the 3 recombinations 0.28 eV (22%) too high. In rev-vdW-DF2, 29 differences between them of over 0.2 eV (0.87 on average) were 58% off, and 86% had the right sign. So rev-vdW-DF2 missed our pass mark (0.2 eV and 25%, with differences under 50% off and 85% right in sign). RPBE met it. Trends between faces are barely tested. No measured case had a halogen, a precursor or a large ligand, or was on Mo or a silicide.", "A random 162 steps were searched again on PET-MAD alone, about three times as hard and from another seed. In rev-vdW-DF2 its top was over 0.1 eV lower (about 14% of a typical barrier) in 24, and that much higher in 11. Only 10 of the lower ones were converged saddles that lead to the products, and those were at most 0.5 eV lower.", "As a test of the program alone, VASP made r²SCAN+rVV10 single points on the same structures for 1099 steps of smaller fragments without spin. Its barriers differed from our DFT code's by a mean 0.004 eV (0.6% of their mean size), and by at most 0.03."], "outcome": "The top is a saddle that was converged on DFT's forces, with a negative curvature along its mode. DFT relaxations from its two sides gave the structures before and after it. Those could stop at 0.05 eV/Å, so either may be a shelf and no true minimum.", "top_above_the_reactants_eV": {"rev-vdW-DF2": 1.08, "r²SCAN+rVV10": 1.05, "optB88-vdW": 1.1, "RPBE": 1.0, "range": "0.10 eV, 9% of their mean size (0.05 eV without RPBE)"}, "reaction_energy_eV": {"rev-vdW-DF2": 0.07, "r²SCAN+rVV10": 0.0, "optB88-vdW": 0.02, "RPBE": -0.2, "range": "0.27 eV, of values near zero (0.07 eV without RPBE)", "signs": "differ, but only by RPBE's"}, "rates": {"about": "By transition-state theory, at kT/h over the highest in free energy of the top and the two sides, with no tunnelling, diffusion or count of equivalent paths. Where two fragments meet, a constant is per site, and is to be multiplied by both coverages. The adsorbate's atoms vibrate harmonically on a rigid slab, with imaginary modes and those under 50 cm⁻¹ raised to that, which understates the entropy of what is loosely bound.", "°C": [200, 300, 400], "forward": {"rev-vdW-DF2_zero_point_change_to_the_top_eV": -0.13, "rev-vdW-DF2_prefactor_over_the_top_at_300_°C_per_s": "8.1e+12", "log10_rate_constant_per_s": {"rev-vdW-DF2": [2.7, 4.5, 5.8], "r²SCAN+rVV10": [3.0, 4.8, 6.0], "optB88-vdW": [2.4, 4.3, 5.6], "RPBE": [3.5, 5.2, 6.4], "range": [1.1, 0.9, 0.8], "range_without_RPBE": [0.6, 0.5, 0.4]}}, "backward": {"rev-vdW-DF2_zero_point_change_to_the_top_eV": -0.14, "rev-vdW-DF2_prefactor_over_the_top_at_300_°C_per_s": "2.1e+12", "log10_rate_constant_per_s": {"rev-vdW-DF2": [3.0, 4.7, 5.8], "r²SCAN+rVV10": [2.7, 4.4, 5.6], "optB88-vdW": [2.3, 4.1, 5.3], "RPBE": [1.1, 3.0, 4.4], "range": [1.9, 1.7, 1.4], "range_without_RPBE": [0.7, 0.6, 0.5]}}}, "in_rev-vdW-DF2": {"apart": {"cyclo[C(CCH)CHCH(O)CHCHCH]*": "C to 4 Mo (×2); C to 1 Mo (×4); O to 1 Mo; C to 2 Mo", "O*": "O to 4 Mo", "cyclo[C(CC)CHCH(O)CHCHCH]*": "C to 4 Mo; C to 3 Mo; C to 1 Mo (×4); O to 1 Mo; C to 2 Mo", "OH*": "O to 2 Mo"}, "along_the_path": {"before": {"eV_against_the_top_on_the_structures_mesh": -0.74, "parting_C1–H2_Å": 1.14, "forming_H2–O16_Å": 2.85, "bonded": "C to 4 Mo (×2); H to 1 Mo; C to 2 Mo (×2); C to 1 Mo (×3); O to 2 Mo (×2)"}, "top": {"eV_against_the_top_on_the_structures_mesh": 0.0, "parting_C1–H2_Å": 1.43, "forming_H2–O16_Å": 1.37, "bonded": "C to 4 Mo; H to 1 Mo; C to 3 Mo; C to 2 Mo (×2); C to 1 Mo (×3); O to 2 Mo (×2)"}, "after": {"eV_against_the_top_on_the_structures_mesh": -0.84, "parting_C1–H2_Å": 2.77, "forming_H2–O16_Å": 0.98, "bonded": "C to 4 Mo; C to 3 Mo; C to 2 Mo (×2); C to 1 Mo (×3); O to 2 Mo (×2)"}}, "at_the_top": {"bonds_to_the_slab_Å": {"C1–Mo(s)": [2.23, 2.28, 2.29, 2.38], "H2–Mo(s)": [2.08], "C3–Mo(s)": [2.27, 2.3, 2.32], "C4–Mo(s)": [2.36, 2.48], "C5–Mo(s)": [2.44, 2.51], "C7–Mo(s)": [2.21], "C9–Mo(s)": [2.68], "O13–Mo(s)": [2.07, 2.15], "C14–Mo(s)": [2.19], "O16–Mo(s)": [2.01, 2.07]}, "own_bonds_Å": {"C1–C3": 1.49, "C3–C4": 1.46, "C4–C5": 1.47, "C5–C7": 1.44, "C7–C9": 1.42, "C9–C11": 1.53, "C11–O13": 1.47, "C4–C14": 1.46, "C11–C14": 1.51}, "bader_charge_e": -3.47, "bader_charges_e": {"C1": -0.86, "C3": -0.5, "C4": -0.12, "C5": -0.21, "C7": -0.19, "C9": -0.16, "C11": 0.46, "O13": -1.07, "C14": -0.23, "O16": -1.03}, "work_function_eV": {"clean": 4.27, "with_it": 4.05}, "d_band_centre_of_the_bonded_atoms_when_clean_eV": -0.16, "largest_move_of_a_slab_atom_Å": 0.26, "wavenumbers_cm-1": "1417i 118 148 210 236 250 290 314 329 363 396 446 450 472 497 511 515 542 556 580 604 679 704 743 766 810 817 861 907 944 992 1057 1077 1120 1155 1203 1229 1245 1252 1303 1322 1357 1399 2856 2971 2999 3047 3048", "structure_Å": "C1 0.00 0.00 0.62; H2 1.05 -0.79 1.19; C3 -0.96 -1.09 0.96; C4 -2.25 -1.09 1.64; C5 -2.90 -2.41 1.75; H6 -2.24 -3.23 2.03; C7 -4.26 -2.46 2.19; H8 -4.62 -3.37 2.70; C9 -5.12 -1.35 2.02; H10 -6.12 -1.44 2.46; C11 -4.51 0.05 2.15; H12 -4.77 0.38 3.17; O13 -5.17 1.05 1.30; C14 -3.01 0.12 1.96; H15 -2.50 0.87 2.58; O16 1.54 -2.07 1.18; Mo(s) -0.02 -0.65 -1.57; Mo(s) -0.02 2.01 -0.66; Mo(s) -2.13 0.62 0.03; Mo(s) 2.06 0.63 0.05; Mo(s) -2.34 -2.00 -0.66; Mo(s) 0.01 -3.00 0.14; Mo(s) -4.54 -3.14 0.11; Mo(s) -4.51 1.89 -0.57; Mo(s) -6.75 0.59 0.06; Mo(s) 2.27 -2.01 -0.68"}}, "notes": ["Whatever has over nine atoms other than H is in a wider cell than the rest. Each energy is taken against its own cell's clean slab."], "run_times": ["a search for a fragment's poses with the learned potential PET-MAD (123 atoms): 1,143 s on 16 vCPUs (AMD EPYC).", "a search for a step's saddles with the learned potential PET-MAD (124 atoms): 2,088 s on 16 vCPUs (AMD EPYC).", "rev-vdW-DF2 search for a saddle and its ends in our DFT code, with the learned potential PET-MAD choosing the steps, 2 runs (124 atoms): 720 to 1,753 s each on 16 vCPUs (AMD EPYC).", "rev-vdW-DF2 relaxation of a slab in our DFT code (108 atoms): 110 s on 16 vCPUs (AMD EPYC).", "rev-vdW-DF2 single point on a slab in our DFT code, with a search for lower electronic states, 3 runs (108 to 124 atoms): 103 to 1,193 s each on 16 vCPUs (AMD EPYC, Intel Xeon).", "r²SCAN+rVV10 single point on a slab in our DFT code, with a search for lower electronic states, 2 runs (108 to 124 atoms): 381 to 551 s each on 16 vCPUs (AMD EPYC, Intel Xeon).", "optB88-vdW single point on a slab in our DFT code, with a search for lower electronic states, 2 runs (108 to 124 atoms): 67 to 92 s each on 16 vCPUs (AMD EPYC, Intel Xeon).", "RPBE single point on a slab in our DFT code, with a search for lower electronic states, 2 runs (108 to 124 atoms): 47 to 210 s each on 16 vCPUs (AMD EPYC, Intel Xeon).", "searches for saddles and their ends with a learned potential, and not DFT (124 atoms): 14 s on one shared H100.", "rev-vdW-DF2 force constants of an adsorbate by finite differences in our DFT code, 3 runs (124 atoms): 1,328 to 3,675 s each on 16 vCPUs (AMD EPYC, Intel Xeon)."]}